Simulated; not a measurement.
{"formula": "Mg2Ge", "space_group": "Fm-3m", "property": "an insulator's gap by GW with its levels iterated, and r²SCAN's screening held", "method": {"name": "evGW₀, starting from the crystal as relaxed in r²SCAN", "program": "VASP 6.6.1; our DFT code", "as_run": ["evGW₀, by VASP on top of our DFT code's G₀W₀, on the structure that r²SCAN relaxed in our DFT code, without spin–orbit coupling or phonons. The levels in G are iterated, while the orbitals and the screening stay r²SCAN's."], "by_quantity": ["band gap, least direct gap: evGW₀"], "in_general": "The quasiparticle levels are put back into the Green's function until they reproduce themselves, while the orbitals and the screening stay r²SCAN's. That suits s and p semiconductors, and fails where r²SCAN's bands are poor. Spin–orbit coupling and phonons are left out. On nine simple solids it missed measured gaps, with phonons' effect removed, by 0.1 eV on average and 0.4 at worst. Our DFT code calculates the first step and VASP the further cycles. Our own scripts extrapolate the first step in plane waves and k-points, add the cycles' change, and interpolate onto denser bands."}, "notes": ["evGW₀, by VASP on top of our DFT code's G₀W₀, on the structure that r²SCAN relaxed in our DFT code, without spin–orbit coupling or phonons. The levels in G are iterated, while the orbitals and the screening stay r²SCAN's.", "Convergence: the first step is our DFT code's, extrapolated in its k-mesh and basis. What the cycles add to it is VASP's, on 27 k-points with the screening cut off at 100 eV. The numerical error is about ±0.08 eV, its largest part from the first step's extrapolations."], "structure": {"cell": {"a": 6.367}, "sites": [["Mg", "8c", 0.25, 0.25, 0.25], ["Ge", "4a", 0, 0, 0]], "relaxed_in": "r²SCAN", "starting_structure": "a measured one from the Crystallography Open Database"}, "values": {"band_gap_by_evGW₀_in_eV": 0.77, "least_direct_gap_by_evGW₀_in_eV": 1.97}, "notes_on_the_results": {"notes": ["Band gap by evGW₀: 0.77 eV, indirect, from Γ to X. The least direct gap is 1.97 eV, at Γ.", "Between the two edge states r²SCAN gives a gap of 0.43 eV, one step of GW from it gives 0.76 and evGW₀ gives 0.77.", "One step keeps only the share Z of the correction, 0.77 at the top and 0.78 at the bottom, and iterating the levels restores part of the rest."], "on_the_method": {"caveats": ["The numerical error is about ±0.08 eV, its largest part from the first step's extrapolations."], "uncertainty_of_the_calculation": {"band gap": "0.08 eV"}}}, "run_times": {"this_calculation": ["Our DFT code, G₀W₀@r²SCAN quasiparticle energies with their ground state, 6 runs (3 atoms): from 2 s (2×2×2 k-mesh, 164 bands, 100 eV screening cutoff) to 9.2 min (2×2×2 k-mesh, 2,171 bands, 600 eV screening cutoff) on 4 vCPUs (Intel Xeon), summing to 14 min.", "Our DFT code, r²SCAN single point with band energies (3 atoms, 7×7×7 k-mesh, bands at 13 k-points): 4 s on 4 vCPUs (Intel Xeon)."]}}